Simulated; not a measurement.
{"formula": "TaTe4", "space_group": "P4/ncc", "property": "phonon spectrum", "method": {"name": "harmonic phonons by finite displacements in r²SCAN+rVV10", "program": "The DFT code for the forces and phonopy 4.13 for the interpolation, with our own scripts for the force constants and sums", "known_error": "In our tests on crystals that r²SCAN makes metals without moments, the entropy at 298 K was typically 2% from the measured one and at worst 13% too low (13 crystals), the highest optical frequency at Γ, without any longitudinal shift, typically 4% and at worst 14% (14), and the zone's boundary wasn't tested."}, "notes": ["The force constants are from frozen waves at 4 distinct wavevectors, on a superlattice that is at least 13 Å across. The softest waves were calculated again with more k-points.", "The electrons are smeared by 0.15 eV, which weakens any anomaly that comes from the Fermi surface.", "The sums over the modes are given whether or not the crystal survives to each temperature, and leave out anharmonicity, thermal expansion and the electrons' part.", "The k-points can move a metal's low modes far: in our tests a denser mesh raised one by half in one metal, and made a large imaginary one real in another.", "An instability that the Fermi surface causes between the calculated wavevectors could be missed, as could a weak one to a uniform strain.", "The Debye temperature is that of a Debye spectrum with the same mean frequency, and can lie far from the usual one, which rests on the sound waves.", "The dispersion's lines are in the reciprocal axes of the conventional cell, and run from Γ up to the wave that doubles the primitive cell. A point with * is interpolated, which is least sure for the lowest branches, and can make a real mode imaginary. Only the lowest and the highest modes are listed, and … stands for the rest.", "The values leave out spin–orbit coupling."], "values": {"has_imaginary_modes": false, "highest_frequency_cm-1": 187, "optical_frequencies_at_gamma_cm-1": [23, 23, 26, 26, 34, 39, 49, 49, 51, 51, 53, 53, 56, 56, 56, 57, 58, 58, 59, 60, 60, 60, 62, 62, 63, 63, 65, 66, 66, 66, 69, 74, 74, 74, 75, 76, 76, 85, 85, 85, 87, 88, 88, 89, 89, 92, 92, 92, 93, 93, 93, 94, 95, 95, 95, 95, 95, 96, 97, 98, 99, 99, 100, 100, 100, 100, 101, 102, 102, 102, 103, 103, 104, 109, 109, 112, 112, 113, 113, 114, 114, 114, 114, 115, 115, 116, 116, 116, 116, 116, 117, 117, 118, 120, 120, 120, 122, 122, 122, 122, 123, 123, 123, 124, 124, 124, 125, 126, 127, 127, 127, 127, 128, 131, 134, 134, 136, 138, 138, 139, 139, 144, 144, 145, 145, 146, 147, 147, 148, 148, 148, 150, 150, 151, 151, 152, 152, 152, 153, 153, 153, 156, 156, 162, 162, 164, 164, 167, 167, 167, 167, 168, 168, 175, 175, 176, 176, 177, 177, 178, 178, 178, 178, 178, 179, 179, 180, 180, 180, 181, 182, 182, 182, 184, 184, 185, 185], "frequencies_at_zone_boundary_cm-1": {"Z": [12, 12, 12, 12, 30, 30, 39, 39, 39, 39, 41, 41, 43, 43, 56, 56, 57, 57, 60, 60, 60, 60, 60, 60, 63, 63, 63, 63, 68, 68, 68, 68, 68, 68, 76, 76, 77, 77, 79, 79, 82, 82, 82, 82, 89, 89, 89, 89, 93, 93, 93, 93, 94, 94, 94, 94, 94, 94, 94, 94, 96, 96, 98, 98, 98, 98, 99, 99, 100, 100, 102, 102, 103, 103, 109, 109, 109, 109, 112, 112, 112, 112, 112, 112, 115, 115, 115, 115, 116, 116, 117, 117, 118, 118, 118, 118, 118, 118, 120, 120, 122, 122, 123, 123, 124, 124, 125, 125, 126, 126, 126, 126, 127, 127, 128, 128, 133, 133, 135, 135, 138, 138, 142, 142, 143, 143, 144, 144, 144, 144, 148, 148, 148, 148, 152, 152, 153, 153, 153, 153, 153, 153, 154, 154, 154, 154, 162, 162, 165, 165, 165, 165, 168, 168, 168, 168, 176, 176, 176, 176, 177, 177, 178, 178, 179, 179, 179, 179, 180, 180, 181, 181, 181, 181, 182, 182, 185, 185, 185, 185], "M": [23, 23, 37, 37, 46, 46, 46, 46, 51, 51, 55, 55, 55, 55, 56, 56, 58, 58, 65, 65, 65, 65, 67, 67, 67, 67, 67, 67, 68, 68, 71, 71, 74, 74, 79, 79, 80, 80, 81, 81, 82, 82, 83, 83, 85, 85, 85, 85, 88, 88, 88, 88, 89, 89, 89, 89, 90, 90, 93, 93, 95, 95, 95, 95, 98, 98, 101, 101, 103, 103, 104, 104, 107, 107, 107, 107, 107, 107, 108, 108, 109, 109, 110, 110, 110, 110, 111, 111, 112, 112, 116, 116, 117, 117, 118, 118, 120, 120, 120, 120, 120, 120, 120, 120, 122, 122, 124, 124, 125, 125, 127, 127, 129, 129, 133, 133, 134, 134, 139, 139, 143, 143, 145, 145, 147, 147, 148, 148, 149, 149, 149, 149, 151, 151, 153, 153, 153, 153, 155, 155, 157, 157, 157, 157, 157, 157, 160, 160, 165, 165, 166, 166, 168, 168, 169, 169, 175, 175, 176, 176, 177, 177, 178, 178, 179, 179, 179, 179, 180, 180, 180, 180, 181, 181, 181, 181, 185, 185, 187, 187], "A": [36, 36, 36, 36, 39, 39, 39, 39, 53, 53, 53, 53, 56, 56, 56, 56, 61, 61, 61, 61, 64, 64, 64, 64, 68, 68, 68, 68, 76, 76, 76, 76, 77, 77, 77, 77, 78, 78, 78, 78, 81, 81, 81, 81, 86, 86, 86, 86, 88, 88, 88, 88, 88, 88, 88, 88, 92, 92, 92, 92, 95, 95, 95, 95, 99, 99, 99, 99, 103, 103, 103, 103, 107, 107, 107, 107, 108, 108, 108, 108, 110, 110, 110, 110, 111, 111, 111, 111, 115, 115, 115, 115, 117, 117, 117, 117, 120, 120, 120, 120, 120, 120, 120, 120, 124, 124, 124, 124, 125, 125, 125, 125, 131, 131, 131, 131, 137, 137, 137, 137, 144, 144, 144, 144, 147, 147, 147, 147, 149, 149, 149, 149, 153, 153, 153, 153, 154, 154, 154, 154, 157, 157, 157, 157, 158, 158, 158, 158, 166, 166, 166, 166, 168, 168, 168, 168, 176, 176, 176, 176, 177, 177, 177, 177, 179, 179, 179, 179, 180, 180, 180, 180, 180, 180, 180, 180, 186, 186, 186, 186]}, "dispersion_cm-1": {"(ζ, 0, 0)": {"ζ = 0": [0, 0, 0, 23, 23, 26, 26, 34, 39, 49, 49, 51, 51, 53, 53, 55, 56, 56, 57, 58, 58, "…", 181, 182, 182, 182, 184, 184, 185, 185], "ζ = 1/4*": [11, 19, 27, 28, 31, 31, 33, 34, 45, 47, 49, 52, 52, 54, 55, "…", 182, 183, 184, 184, 185], "ζ = 1/2*": [22, 22, 35, 35, 39, 39, 41, 41, 45, 45, 47, 47, 47, 47, 58, 58, 60, 60, 61, 61, 63, 63, 64, 64, 66, 66, 67, 67, 70, 70, 70, 70, "…", 181, 181, 181, 181, 182, 182, 183, 183, 184, 184]}, "(ζ, ζ, 0)": {"ζ = 0": [0, 0, 0, 23, 23, 26, 26, 34, 39, 49, 49, 51, 51, 53, 53, 55, 56, 56, 57, 58, 58, "…", 181, 182, 182, 182, 184, 184, 185, 185], "ζ = 1/4*": [15, 24, 28, 34, 36, 38, 39, 40, 45, 47, 48, 52, 54, 55, 57, "…", 183, 183, 184, 185, 186], "ζ = 1/2": [23, 23, 37, 37, 46, 46, 46, 46, 51, 51, 55, 55, 55, 55, 55, 55, 57, 57, 65, 65, 65, 65, 67, 67, 67, 67, 67, 67, 68, 68, 71, 71, "…", 180, 180, 181, 181, 181, 181, 185, 185, 187, 187]}, "(0, 0, ζ)": {"ζ = 0": [0, 0, 0, 23, 23, 26, 26, 34, 39, 49, 49, 51, 51, 53, 53, 55, 56, 56, 57, 58, 58, "…", 181, 182, 182, 182, 184, 184, 185, 185], "ζ = 1/4*": [6, 6, 15, 18, 18, 32, 32, 36, 39, 44, 45, 46, 46, 51, 53, 56, 57, 57, 57, 58, "…", 182, 182, 182, 182, 185, 185, 185, 185], "ζ = 1/2": [12, 12, 12, 12, 30, 30, 39, 39, 39, 39, 41, 41, 43, 43, 56, 56, 57, 57, 60, 60, 60, 60, 60, 60, 63, 63, 63, 63, 68, 68, 68, 68, 68, 68, 76, 76, 77, 77, 79, 79, "…", 179, 179, 179, 179, 180, 180, 181, 181, 181, 181, 182, 182, 185, 185, 185, 185]}}, "density_of_states": {"bin_width_cm-1": 10, "percent_of_modes": [0, 0, 1, 2, 3, 4, 6, 6, 8, 7, 7, 11, 7, 5, 6, 8, 5, 7, 6]}, "mean_frequency_cm-1": 116, "mean_frequency_by_element_cm-1": {"Ta": 133, "Te": 111}, "debye_temperature_of_the_mean_frequency_K": 222, "widest_gap_cm-1": 0, "zero_point_energy_meV_per_atom": 21.5, "vibrational_free_energy_meV_per_atom": {"50 K": 20, "100 K": 14, "200 K": -12, "298 K": -50, "600 K": -211, "1000 K": -485}, "vibrational_entropy_J_per_K_mol_atoms": {"50 K": 6.3, "100 K": 17.3, "200 K": 32.4, "298 K": 42.0, "600 K": 59.1, "1000 K": 71.8}, "isochoric_heat_capacity_J_per_K_mol_atoms": {"50 K": 11.4, "100 K": 19.6, "200 K": 23.4, "298 K": 24.2, "600 K": 24.8, "1000 K": 24.9}, "isochoric_specific_heat_at_298_K_J_per_g_K": 0.175, "mean_on_site_force_constant_N_per_m": {"Ta": 218, "Te": 104}, "rms_displacement_along_one_axis_at_298_K_Å": {"Ta": 0.082, "Te": 0.095}, "rms_displacement_along_one_axis_at_0_K_Å": {"Ta": 0.031, "Te": 0.038}, "rms_displacement_by_axis_at_298_K_Å": {"Ta": {"c": 0.086, "perpendicular to c": 0.08}, "Te": {"c": 0.098, "perpendicular to c": 0.094}}}, "structure": {"origin_choice": 2, "cell": {"a": 9.272, "c": 20.661}, "sites": [["Ta", "4c", 0.25, 0.25, 0.0684], ["Ta", "4c", 0.25, 0.25, 0.2642], ["Ta", "4c", 0.25, 0.25, 0.4152], ["Te", "16g", 0.0062, 0.1652, 0.3354], ["Te", "16g", 0.0112, 0.1572, 0.9967], ["Te", "16g", 0.0355, 0.1533, 0.6662]], "relaxed_in": "r²SCAN+rVV10", "starting_structure": "a calculated one from the Materials Project"}, "ground_state": {"method": "r²SCAN+rVV10", "program": "dft", "energy_above_hull_meV_per_atom": 0, "magnetic_order": "none"}, "notes_on_the_results": {"notes": ["The zone's boundary is listed only where a wave doubles the cell. The softest mode there has 75% of its kinetic energy on Te and 25% on Ta, and moves the atoms mostly perpendicular to c.", "The spectrum has no gap wider than 6 cm⁻¹."]}, "run_times": {"this_property": ["r²SCAN+rVV10 single point, 62 runs: from 61 s (60 atoms, 32 k-points) to 7.6 min (120 atoms, 16 k-points) on 16 vCPUs (AMD EPYC), summing to 5.1 h.", "r²SCAN+rVV10 single point, 12 runs (120 atoms, 32 k-points): 7.6 to 9.7 min each on 32 vCPUs (AMD EPYC), summing to 98 min.", "phonopy, phonon spectrum and thermal properties from given force constants (60 atoms): 3 s on 4 vCPUs (AMD EPYC).", "phonopy, phonon density of states from given force constants (60 atoms): 2 s on 4 vCPUs (AMD EPYC).", "phonopy, phonon dispersion from given force constants (60 atoms): 2 s on 4 vCPUs (AMD EPYC).", "Together these used 133 vCPU-hours."]}}